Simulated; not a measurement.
{"formula": "SrRuO3", "space_group": "Pm-3m", "property": "thermal expansion", "method": {"name": "harmonic phonons by finite displacements in r²SCAN", "program": "Our DFT code for the forces and phonopy 4.13 for the interpolation, with our own scripts for the force constants and sums", "known_error": "In our tests of r²SCAN, 11 of 136 crystals with a measured structure had an imaginary mode, and in 7 crystals whose lowest mode was at 20i to 73i cm⁻¹, VASP's lay within 9 cm⁻¹ of it."}, "notes": ["The electrons are smeared by 0.15 eV, which weakens any anomaly that comes from the Fermi surface.", "The k-points can move a metal's low modes far: in our tests a denser mesh raised one by half in one metal, and made a large imaginary one real in another.", "The spectrum is that of this magnetic state, and weak moments that the real metal lacks could hide an instability.", "The remaining notes are on the crystal's structure and ground state.", "A real form can lie above another if it is made at high pressure or temperature. DFT can also misrank two forms, as r²SCAN puts rutile above anatase, and hcp Co above bcc.", "Without a U, r²SCAN can turn an insulating oxide or halide with moments into a metal.", "r²SCAN can give a metal moments that are too large, or that the real one lacks, and can choose the wrong order."], "caution": "Some of these results are doubtful; see the notes after them.", "structure": {"cell": {"a": 3.938}, "sites": [["Sr", "1a", 0, 0, 0], ["Ru", "1b", 0.5, 0.5, 0.5], ["O", "3c", 0, 0.5, 0.5]], "relaxed_in": "r²SCAN", "starting_structure": "a calculated one from the Materials Project"}, "values": {"mean_linear_expansion_at_300_K_1e-6_per_K": null}, "ground_state": {"method": "r²SCAN", "program": "our DFT code", "energy_above_hull_meV_per_atom": 26, "magnetic_order": "ferromagnetic"}, "notes_on_the_results": {"notes": ["No expansion was calculated, since the quasi-harmonic approximation needs every phonon to be real.", "The imaginary modes weren't calculated again with more k-points, although too few can make one where the bands are steep.", "There are imaginary modes at 2 of the 5 wavevectors that were calculated. The lowest calculated mode is 178i cm⁻¹ at R. It has 100% of its kinetic energy on O. O moves furthest. So in r²SCAN the crystal would distort at 0 K, but that functional can invent such a mode in a magnetic metal. In our test it gave a stable ferromagnet (hcp Co) a mode of about 250i cm⁻¹ in two codes, where PBEsol has a real one at 266 cm⁻¹.", "The remaining notes are on the crystal's structure and ground state.", "The crystal lies 26 meV per atom above another structure of this formula, one from the Materials Project in space group Pnma.", "The ground state leaves out spin–orbit coupling, which is strong on Ru, and can change or remove the moments, and with them the order and any gap."]}, "run_times": {"this_property": ["Our DFT code, r²SCAN single point (5 atoms, 2,000 k-points, spin-polarised): 12 s on 4 vCPUs (AMD EPYC).", "Our DFT code, r²SCAN single point, 11 runs (spin-polarised): from 30 s (5 atoms, 2,000 k-points) to 1.8 min (20 atoms, 500 k-points) on 16 vCPUs (AMD EPYC), summing to 10 min.", "phonopy, phonon spectrum and thermal properties from given force constants (5 atoms): 3 s on 4 vCPUs (AMD EPYC).", "phonopy, phonon density of states from given force constants (5 atoms): 1 s on 4 vCPUs (Intel Xeon).", "Together these used 2.7 vCPU-hours."]}}